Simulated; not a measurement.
{"formula": "KFeNp2S4", "space_group": "Cmcm", "property": "refractive index and optical absorption", "method": {"name": "r²SCAN by independent particles, moved to HSE06's gap, without excitons, local fields, phonons or spin–orbit coupling", "program": "dft"}, "notes": ["Optical spectrum by independent particles, in the DFT code with r²SCAN, without excitons, local fields, phonons or spin–orbit coupling. Every transition is moved up by 0.71 eV, which makes the least direct gap 0.85 eV, as in HSE06. That is also its band gap.", "HSE06 can open a false gap in a magnetic chalcogenide, pnictide or intermetallic compound of V, Cr, Fe, Co or Ni that is really a metal, or make a real gap far too wide: in one of our tests three times the measured one.", "The remaining notes are on the crystal's structure and ground state.", "A partly filled 5f shell has several states in r²SCAN, and a calculation can end in one that is up to 0.1 eV per atom above the lowest, with another gap and another ranking of the magnetic orders.", "The ground state's moments on neptunium are the spins alone, without the orbital moments that spin–orbit coupling brings. The real moments on neptunium, and their order, may be quite different, or they may vanish.", "r²SCAN puts the filled 5f levels of neptunium too high and the empty ones too low, so the real gap may be much wider than r²SCAN's.", "With spin–orbit coupling a gap in r²SCAN is usually too narrow, so it needn't be nearer the real one than the gap without.", "r²SCAN can choose the wrong magnetic order, or give one to a crystal that really has none.", "r²SCAN puts the magnetic metals Cr, Fe and Co too low in energy beside many of their compounds, so this crystal's energy above the hull may be too high."], "caution": "Some of these results are doubtful; see the notes after them.", "structure": {"cell": {"a": 4.009, "b": 13.907, "c": 13.704}, "sites": [["K", "4c", 0, 0.1092, 0.25], ["Fe", "4c", 0, 0.8442, 0.25], ["Np", "8f", 0, 0.3665, 0.0596], ["S", "4a", 0, 0, 0], ["S", "4c", 0, 0.4354, 0.25], ["S", "8f", 0, 0.2604, 0.6156]], "relaxed_in": "r²SCAN", "starting_structure": "a calculated one from the Alexandria database"}, "values": {"refractive_index_at_589_nm": null, "onset_of_direct_absorption_at_1_per_μm_eV": null}, "ground_state": {"method": "r²SCAN", "program": "dft", "energy_above_hull_meV_per_atom": 59, "magnetic_order": "antiferromagnetic"}, "notes_on_the_results": {"notes": ["The unshifted direct gap is under 0.15 eV. The dipoles grow as one over that gap, and a shift doesn't shrink them, so the absorption near the edge can be far too high. So none of the figures in these notes is given as a value.", "The transition across r²SCAN's least direct gap is weak: its Kane energy 2|p|²/m is 0.13 eV, as a mean over polarisations (0.40 along a, 0.00 along b and 0.00 along c). The first one at that point whose mean Kane energy is 1 eV or more lies 0.22 eV higher.", "Averaged over polarisations, absorption reaches 1 per μm (10⁴ cm⁻¹) at 0.85 eV, which is at the band gap of 0.85 eV, and 10 per μm at 1.06 eV. At 589 nm (2.10 eV) it is 25 per μm.", "Some polarisation reaches 1 per μm at 0.85 eV, and at 1.21 eV all of them do, a spread of 0.36 eV. By axis, it is first reached at 0.85 eV along a, 1.21 eV along b and 1.09 eV along c.", "Up to 8 eV, the mean ε₂, smoothed by 0.1 eV, has peaks of 17 at 1.1 eV and 5.3 at 4.5 eV.", "With the ions held, the mean permittivity is 11.59 in the static limit, for a long-wave index of 3.40 and a birefringence of 1.534. At 589 nm the mean refractive index is 2.69 (2.07 along a, 2.72 along b and 3.38 along c), with a birefringence of 1.305. That photon's energy lies above the direct gap, so the index there is the real part of a complex one, and can change fast with the wavelength. The mean index doesn't rise from 656 nm to 486, where it is 2.85 and 2.22, so it has no Abbe number.", "Sunlight (AM1.5G) offers 52.3 mA/cm² above the band gap of 0.85 eV, of which a film 500 nm thick on a mirror, with no reflection at its front, absorbs 52.1. With only the radiative loss of a perfect absorber with that gap, the film's efficiency would be 27.2%.", "The shift exceeds the gap that it corrects, so the strength of the absorption near the edge is uncertain. In a magnet one shift for all transitions is crude, and those within an ion's own shell, which colour many such crystals, are missing. With Np, spin–orbit coupling could lower the edge by anything from almost nothing to about 1.2 eV, and no value from this spectrum is corrected for that. If p, d or f levels of Np form a band edge, spin–orbit coupling mixes them, which can brighten a weak or forbidden transition, though not one that parity forbids, and can shrink the spread between polarisations. r²SCAN misplaces the f levels of Np, so the transitions from or to them are unreliable."], "on_the_method": {"known_error": "Our tests don't cover a spectrum that fails its checks."}}, "run_times": {"this_property": ["HSE06 single point with band energies, 3 runs (32 atoms, 12 k-points, spin-polarised): from 46 min (bands at 7 k-points) to 82 min (bands at 6 k-points) on 32 vCPUs (Intel Xeon), summing to 2.9 h.", "PBEsol+U single point, 2 runs (32 atoms, 4 k-points, spin-polarised): 42 s to 8.1 min each on 4 vCPUs (Intel Xeon).", "PBEsol+U search for the lowest filling of the orbitals (32 atoms, 4 k-points, spin-polarised, light settings): 11 min on 16 vCPUs (Intel Xeon).", "r²SCAN single point with independent-particle optics, 2 runs (32 atoms, 48 k-points, spin-polarised): 3.6 min (1 k-point for the optics, 156 empty bands) and 28 min (256 empty bands, k·p interpolation between the k-points) on 16 vCPUs.", "Together these used 106 vCPU-hours."]}}